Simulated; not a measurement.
{"formula": "As2Se3", "space_group": "P2_1/c", "property": "point defect", "of": {"defect": "Ge on As's site", "site": ["As", "4e", 0.374, 0.1972, 0.7646]}, "method": {"name": "HSE06 supercell at one k-point, with the atoms relaxed from where r²SCAN+rVV10 left them after a search in PBEsol, and corrected for its size, with r²SCAN+rVV10's changes of energy in a larger supercell of 120 atoms", "program": "VASP 6.6.1, with our DFT code for the band gap and the permittivities, and pydefect 0.10.1 for the correction", "known_error": "Twenty donors' levels were 0.13 eV from measured ones on average, but the eight deeper than 0.1 eV were 0.3 off and the worst 1.2; those tests had no larger supercell and no relaxation in the hybrid."}, "notes": ["Only the nearest neighbours are listed, so longer bonds may be left out. An element's sites are numbered in the order in which the structure lists them.", "The remaining notes are on the crystal's structure and ground state.", "The gap in r²SCAN+rVV10 is typically 20 to 30% too narrow, by our tests."], "values": {"host_band_gap_eV": 2.07, "stable_charges": [1, -1], "further_charges_may_be_stable": true, "transition_levels": [{"charges": "+1/-1", "above_valence_band_eV": 0.84, "below_conduction_band_eV": 1.23}]}, "structure": {"cell": {"a": 4.327, "b": 10.001, "c": 12.799, "beta": 109.23}, "sites": [["As", "4e", 0.1074, 0.1756, 0.4892], ["As", "4e", 0.374, 0.1972, 0.7646], ["Se", "4e", 0.1291, 0.6195, 0.5972], ["Se", "4e", 0.3164, 0.0914, 0.3468], ["Se", "4e", 0.4409, 0.7022, 0.3782]], "relaxed_in": "r²SCAN+rVV10", "starting_structure": "a measured one from the Crystallography Open Database"}, "ground_state": {"method": "r²SCAN+rVV10", "program": "our DFT code", "energy_above_hull_meV_per_atom": 0, "magnetic_order": "none"}, "notes_on_the_results": {"notes": ["Charges from +1 to −1 were calculated, in a supercell of 60 atoms whose images lie 10.0 Å apart. There, at one mean-value k-point, away from Γ, VASP relaxed 19 defect structures with PBEsol, and then, with r²SCAN+rVV10, the best at each charge that the defect held. A relaxation stops, often at its first step in the second functional, once it is predicted to gain under 4 meV more in the first or 8 meV in the second, and that gain is counted. One that runs out of steps may have up to 50 meV left. The size correction (after Kumagai and Oba) uses a static permittivity of 7.4 to 14.9 by axis. Each of two sites of As had its own search through the charges. The numbers here are for the site As2, on which the defect costs least in r²SCAN+rVV10, to within 0.05 eV, at a charge of 0.", "VASP then relaxed the perfect cell and four of the defect's structures in HSE06, on the same lattice but without dispersion forces. The perfect cell's atoms moved by up to 0.04 Å, which gained 0.13 eV, and the defect's structures were given the same moves beforehand. The valence-band top is the perfect cell's highest level, moved by r²SCAN's step from its k-point to the true top. The gap of 2.07 eV is HSE06's by our DFT code on r²SCAN's structure, plus the 0.07 eV by which relaxing widened it at the cell's k-point.", "With r²SCAN+rVV10, VASP also relaxed the states that are stable or nearly so in a larger supercell, of 120 atoms whose images lie 15.7 Å apart, and corrected them likewise. That changed their energies by −0.01 eV at +1, +0.01 eV at 0 and −0.02 eV at −1. HSE06 wasn't run in that cell, and its energies at those charges are given the same changes.", "As the Fermi level rises through the gap, the defect's charge goes from +1 to −1. (+1/−1) lies 0.84 eV above the valence-band top and 1.23 eV below the conduction-band bottom. It takes more than one electron at once, but there the charge 0 lies 0.04 eV higher, so near that a negative U isn't shown.", "Counting from the valence-band top, the study from r²SCAN+rVV10's energies, in HSE06's gap of 2.00 eV on r²SCAN's structure, has (+1/0) at 0.70 eV; (0/−1) at 0.73 eV.", "At a charge of −1, it has 3 Se at 2.50 to 2.54 Å, where As had 3 Se at 2.39 to 2.42 Å. At a charge of +1, it has 4 Se at 2.35 to 2.51 Å, where As had 3 Se at 2.39 to 2.42 Å, and lies 0.5 Å off the site, and one Se atom has moved 0.9 Å towards the defect's site.", "The defect's own relaxation in HSE06 gained 0.02 eV at +1, 0.01 eV at 0 and 0.01 eV at −1.", "The following capture's numbers are only for information, and aren't settled, since one of its two states isn't counted as stable. At a charge of 0 the defect can capture an electron from the conduction-band bottom, which frees 1.27 eV. The atoms then move, by 6.9 amu^½ Å in mass-weighted distance, and give 0.54 eV to phonons, so the emission peaks at 0.73 eV. Of that relaxation, 0.04 eV is the correction for the cell's size, mostly for the ions' polarisation beyond it. The motion and its forces are only those within the cell. By the forces that set off that motion, the phonons' mean energy is 19 meV, and so the Huang–Rhys factor is 29. That makes the band 0.24 eV wide at half its height in the cold, and 0.40 eV at 300 K. The two states' parabolas cross 0.25 eV up, which is the classical barrier to capture without light. Any error in HSE06's gap passes into these energies. This capture is at the level (0/−1), 0.80 eV above the valence-band top and 1.27 eV below the conduction-band bottom. That isn't among the levels above, since the state at a charge of 0 misses being stable by 0.04 eV where it comes nearest. In that state, with one unpaired electron and 71% of the atoms' spin on one Ge and two Se, it has 4 Se at 2.41 to 2.94 Å, where As had 3 Se at 2.39 to 2.42 Å.", "The levels on the other site are only for information, and are from r²SCAN+rVV10's energies in the first supercell, counted from HSE06's valence-band top. On As1 it costs 0.09 eV less in mid-gap, and has (+1/0) unsettled at 0.39 eV; (0/−1) at 0.59 eV."]}, "run_times": {"this_property": ["Our DFT code, r²SCAN single point (20 atoms, 20 k-points): 11 s on 4 vCPUs (AMD EPYC).", "Our DFT code, r²SCAN single point (20 atoms, 84 k-points): 28 s on 16 vCPUs (Intel Xeon).", "Our DFT code, r²SCAN single point with band energies, 4 runs (20 atoms): from 7 s (48 k-points, bands at 4 k-points) to 19 s (20 k-points, bands at 61 k-points) on 16 vCPUs, summing to 57 s.", "Our DFT code, HSE06 single point with band energies (20 atoms, 24 k-points, bands at 6 k-points): 3.5 min on 32 vCPUs (AMD EPYC).", "Our DFT code, r²SCAN DFPT Γ-point phonons, permittivity and Born charges with their ground state (20 atoms, 45 k-points, 140-point k-mesh for the density and further k-points of its own for the field's response): 4.2 min on 16 vCPUs (AMD EPYC).", "pydefect, finite-size charge corrections, 36 runs: 2 to 5 s each on 4 vCPUs, summing to 90 s.", "Its runs, timed or not, include those on the perfect crystal, and the semilocal search for the defect's structures."]}}